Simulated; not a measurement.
{"formula": "Fe2MnGa", "space_group": "I4/mmm", "property": "Bader charges", "method": {"name": "r²SCAN, with Bader's analysis of the density", "program": "our DFT code", "known_error": "In our tests on over 100 crystals, our DFT code's and VASP's mean charges of an element differed by 0.01 e in the median, and by about 0.3 e at most, in perchlorates, where our DFT code's match a calculation with all the electrons."}, "notes": ["A Bader charge is not an oxidation state: in a salt it's usually smaller, and in an alloy it also counts how the atoms share the space.", "Our own script averages the atoms' charges, and gives any maximum of the density on a bond between two like atoms of a non-metal or metalloid to those atoms.", "Electrons between the atoms, as in an electride, count as an atom's unless the density has a maximum there.", "The remaining notes are on the crystal's structure and ground state.", "r²SCAN puts the magnetic metals Cr, Fe and Co too low in energy beside many of their compounds, so one that has been made can seem unstable, most of all where that element is among its competing phases.", "r²SCAN can give a metal moments that are too large, or that the real one lacks, and can choose the wrong order."], "caution": "The crystal's structure or ground state is in some doubt; see the notes after the results.", "values": {"mean_charges_e": {"Fe": -0.05, "Mn": 0.34, "Ga": -0.25}, "mean_basin_volumes_Å3": {"Fe": 12.6, "Mn": 11.7, "Ga": 14.1}}, "structure": {"cell": {"a": 3.628, "c": 7.751}, "sites": [["Fe", "4d", 0, 0.5, 0.25], ["Mn", "2a", 0, 0, 0], ["Ga", "2b", 0, 0, 0.5]], "relaxed_in": "r²SCAN", "starting_structure": "a calculated one from the Materials Project"}, "ground_state": {"method": "r²SCAN", "program": "our DFT code", "energy_above_hull_meV_per_atom": 88, "magnetic_order": "antiferromagnetic", "kind_of_order_is_decided_in_this_method": false}, "notes_on_the_results": {"notes": ["The remaining notes are on the crystal's structure and ground state.", "The crystal's relaxation began in space group Fm-3m with 4 atoms in the primitive cell, and didn't keep that symmetry.", "The magnetic order is undecided, since a start with parallel spins from this structure ends lower.", "Relaxed from the crystal's structure, a start with parallel spins ends as low or lower, so the magnetic order is in doubt."]}, "run_times": {"this_property": ["Our DFT code, r²SCAN single point with Bader charges (8 atoms, 968 k-points, spin-polarised): 2.3 min on 4 vCPUs (AMD EPYC)."]}}